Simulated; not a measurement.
{"formula": "RhPt6Cu2", "space_group": "P4_2/mnm", "property": "electric field gradients and quadrupole couplings", "method": {"name": "r²SCAN", "program": "dft", "known_error": "These runs use's own PAW data, which differ from the ground state's."}, "notes": ["The gradients are for atoms at rest. Vzz is the tensor's principal value of largest size. A coupling is the size of eQVzz/h, for the isotope's tabulated quadrupole moment Q (Stone, IAEA, INDC(NDS)-0833, 2021). A site's number counts its element's sites in the structure's order.", "Spin–orbit coupling is left out, which can move the gradients at and beside Pt. In our tests it moved some heavy elements' by next to nothing, and Bi's in Bi₂Se₃ by over half."], "caution": "Some of these results are doubtful; see the notes after them.", "structure": {"cell": {"a": 8.219, "c": 3.83}, "sites": [["Rh", "2a", 0, 0, 0], ["Pt", "4f", 0.3386, 0.3386, 0], ["Pt", "8i", 0.0018, 0.6722, 0], ["Cu", "4g", 0.3316, 0.6684, 0]], "relaxed_in": "r²SCAN", "starting_structure": "a calculated one from the Alexandria database"}, "values": {"sites": {"Rh": {"Vzz_1e21_V_per_m2": -3.62, "asymmetry": 0.54}, "Pt1": {"Vzz_1e21_V_per_m2": -3.78, "asymmetry": 0.18, "Vzz_axis": "at right angles to c"}, "Pt2": {"Vzz_1e21_V_per_m2": 4.88, "asymmetry": 1.0}, "Cu": {"Vzz_1e21_V_per_m2": -0.19, "asymmetry": 0.22, "isotope": "63Cu", "quadrupole_coupling_size_MHz": 1.02, "highest_NQR_line_MHz": 0.516}}}, "ground_state": {"method": "r²SCAN", "program": "dft", "energy_above_hull_meV_per_atom": 44, "magnetic_order": "none"}, "notes_on_the_results": {"notes": ["By Löwdin's projections in the DFT code, Pt1's d orbitals hold 8.94 electrons, and dxy + dx²−y² − (dxz + dyz)/2 − dz² is +0.01, with z along the axis of Vzz; Pt2's d orbitals hold 8.99 electrons, and dxy + dx²−y² − (dxz + dyz)/2 − dz² is +0.07, with z along the axis of Vzz. These counts move charge from anions to cations, so they compare only between sites with like neighbours, and to about 0.03 electron. A positive imbalance makes Vzz more positive, but uneven p orbitals, which aren't counted, often outweigh it.", "The gradient at Pt1 and Pt2 is what is left of large parts that cancel.", "At Rh and Cu, a coarser mesh of k-points may change the gradient by up to a quarter, or by 0.04 × 10²¹ V/m² where it is small.", "We haven't compared a gradient at Pt1 and Pt2 with measurement, so the known error doesn't cover it.", "Where the asymmetry is near 1, Vzz's sign and axis say little."]}, "run_times": {"this_property": ["r²SCAN single point with electric field gradients (18 atoms, 704 k-points): 2.8 min on 4 vCPUs (Intel Xeon).", "r²SCAN single point with electric field gradients on a coarser k-mesh as a check (18 atoms, 350 k-points): 1.8 min on 4 vCPUs (Intel Xeon).", "r²SCAN single point (18 atoms, 350 k-points): 2.1 min on 4 vCPUs (Intel Xeon).", "Together these used 27 vCPU-minutes."]}}